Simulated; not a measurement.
{"formula": "AuSnIrSe3", "space_group": "Cmcm", "property": "Mössbauer parameters", "of": {"nucleus": "119Sn"}, "method": {"name": "r²SCAN", "program": "dft", "known_error": "In our tests its isomer shifts missed 27 measured ones by 0.12 mm/s on average, and its splittings were typically a quarter off, and too large for tin(II)."}, "notes": ["The parameters are for atoms at rest. Velocities are for the γ ray of 23.87 keV. The splitting has the sign of eQVzz, for the excited level's tabulated quadrupole moment Q of −132 mb (Stone, IAEA, INDC(NDS)-0833, 2021).", "The isomer shift is against CaSnO₃ or SnO₂, from the density at the nucleus by a straight line that is fitted to the measured shifts of 27 sites. How well it ranks similar crystals hasn't been tested.", "Spin–orbit coupling is left out, which can move the gradients at and beside Au, Sn and Ir. In our tests it moved some heavy elements' by next to nothing, and Bi's in Bi₂Se₃ by over half."], "structure": {"cell": {"a": 3.79, "b": 15.283, "c": 9.627}, "sites": [["Au", "4c", 0, 0.3065, 0.25], ["Sn", "4c", 0, 0.6759, 0.25], ["Ir", "4a", 0, 0, 0], ["Se", "4c", 0, 0.0457, 0.25], ["Se", "8f", 0, 0.3935, 0.0241]], "relaxed_in": "r²SCAN", "starting_structure": "a calculated one from the Open Quantum Materials Database"}, "values": {"sites": {"Sn": {"isomer_shift_mm_per_s": 2.27, "quadrupole_splitting_mm_per_s": 1.16, "Vzz_1e21_V_per_m2": -13.4, "asymmetry": 0.5, "Vzz_axis": "along b"}}}, "ground_state": {"method": "r²SCAN", "program": "dft", "energy_above_hull_meV_per_atom": 116, "magnetic_order": "none"}, "notes_on_the_results": {"notes": ["By Löwdin's projections, Sn's valence shell holds 1.59 s and 2.21 p electrons, of which the p orbital along the axis of Vzz holds 0.86 electrons, and the two across it 0.67 each on average. These counts move charge from anions to cations, so they compare only between sites with like neighbours, and to about 0.03 electron. In our tests an imbalance of under 0.2 electron followed the gradient poorly. In a few test crystals an s electron was worth about +3.6 mm/s of shift, and a p electron −0.4."]}, "run_times": {"this_property": ["r²SCAN single point with electric field gradients, 2 runs (12 atoms): 13 s (320 k-points) and 25 s (864 k-points) on 16 vCPUs (AMD EPYC).", "r²SCAN single point (12 atoms, 320 k-points): 18 s on 16 vCPUs (AMD EPYC).", "Together these used 15 vCPU-minutes."]}}